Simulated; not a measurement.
{"material": "amorphous AlYO₃ on GaN", "family": "amorphous insulators on GaN and silicon carbide", "design": {"channel": "GaN", "host": "Y", "guest": "Al", "share": 0.5, "nitrogen": 0}, "what": "one periodic stack of amorphous AlYO₃ and GaN(0001), with two interfaces", "formula": "Al23Ga120Y23H18N120O78", "method": "Quenched from the melt with the learned potential PET-MAD, and partly relaxed in r²SCAN with the channel's inner planes held. The barriers use this stack's line-up, HSE06 edges for the channel, and dielectric-dependent PBE0 edges for the vibrating glass. The channel is two mirrored halves, whose backs are capped with hydrogen and face each other across a gap.", "check_against_measurements": {"summary": "Barriers for holes were compared with 18 photoemission values from three groups, mostly of simple oxides on GaN. A change of insulator within one group's values was 0.63 eV off, against 1.03 eV for predicting no change, but among the metal oxides alone it was hardly better than predicting no change. Barriers for electrons failed the same check (1.6 eV off, no better than no change), and oxynitrides, the interface's own dipole and the other properties are unchecked.", "properties": {"barrier for holes": {"bar": "missed, with an error in a change of 0.63 eV, where 0.5 was allowed and predicting no change gives 1.03", "least_change_taken_as_resolved": "0.65 eV"}}, "failed": {"barrier for electrons": "an error in a change of 1.63 eV, against a bar of 0.50 and 1.60 for predicting no change"}}, "known_limit": "Against 12 measured cases on GaN and SiC, ten of this method's conduction edges were within about 0.8 eV, as often high as low. MgO's was about 3 eV too low, and that of an oxide of Al and Ti 1.5 eV too high. So a change in the barrier for electrons between insulators was no better than predicting none.", "caveats": ["By our own rule, a cell is partly crystallised if its cations' strongest Bragg peak is over half a perfect crystal's. Glassy ones have 0.15 to 0.4 of it, and some lie between.", "The hybrid's gaps of these glasses can miss those of real films by about 2 eV either way. Silica's is 9.9 eV against a measured 8.9 (Afanas'ev and Stesmans, 2000), and MgO's barriers on GaN are 2.3 eV for holes and 0.1 for electrons, against a measured 1.2 and 2.8 (Supardan and colleagues, 2019)."], "against_photoemission": "This very pair wasn't compared. In the check's Al₂O₃ on GaN, the insulator's conduction edge over the channel's valence edge is 0.13 eV above the median of 3 series of measurements (whose values span 0.8 eV), and the barrier for holes is within 0.1 eV of the median of 2 series of measurements (whose values span 0.8 eV). In the check's Al₀.₆₄Ti₀.₃₆O₁.₆₈ on GaN, the insulator's conduction edge over the channel's valence edge is 1.55 eV above one group's measured value, and the barrier for holes is 0.66 eV above one group's measured value. This design may miss by another amount.", "quench_ps": 13.8, "partly_crystallised": false, "strongest_bragg_peak_of_the_cations": 0.283, "barriers_ev": {"electrons": 2.038, "holes": 1.226}, "r2scan_gap_at_one_k_point_ev": 2.046, "largest_force_left_ev_angstrom": 0.079, "structure_from_learned_potential": {"lattice_angstrom": [[9.567, 5.524, 0.0], [-9.567, 5.524, 0.0], [0.0, 0.0, 46.173]], "sites_fractional": [["Ga", 0.0079, 0.5056, 0.6064], ["Ga", 0.1737, 0.8368, 0.6048], ["Ga", 0.0047, 0.9965, 0.6079], ["Ga", 0.17, 0.3393, 0.606], ["Ga", 0.3424, 0.6701, 0.6082], ["Ga", 0.3318, 0.1684, 0.6073], ["Ga", 0.5051, 0.4987, 0.6075], ["Ga", 0.6754, 0.8388, 0.6085], ["Ga", 0.5026, 0.0049, 0.6089], ["Ga", 0.6777, 0.3374, 0.6056], ["Ga", 0.8394, 0.666, 0.6061], ["Ga", 0.84, 0.1694, 0.6067], ["N", 0.176, 0.6699, 0.5934], ["N", 0.3385, 0.0055, 0.5932], ["N", 0.1662, 0.1683, 0.5939], ["N", 0.3415, 0.5037, 0.5937], ["N", 0.5075, 0.8401, 0.5947], ["N", 0.5046, 0.3317, 0.594], ["N", 0.6712, 0.6679, 0.5946], ["N", 0.8413, 0.0033, 0.594], ["N", 0.6714, 0.167, 0.5941], ["N", 0.8409, 0.5026, 0.5919], ["N", 0.0045, 0.8336, 0.5925], ["N", 0.0026, 0.3368, 0.5926], ["Ga", 0.168, 0.6667, 0.5511], ["Ga", 0.3347, 0.0012, 0.5511], ["Ga", 0.1661, 0.1664, 0.5514], ["Ga", 0.3346, 0.5009, 0.5514], ["Ga", 0.5011, 0.8346, 0.5521], ["Ga", 0.5003, 0.333, 0.5514], ["Ga", 0.6671, 0.667, 0.5518], ["Ga", 0.8344, 0.0002, 0.5516], ["Ga", 0.667, 0.1661, 0.5515], ["Ga", 0.8345, 0.5005, 0.5504], ["Ga", 0.0003, 0.8336, 0.5507], ["Ga", 1.0, 0.3336, 0.5509], ["N", 0.0, 0.5, 0.5376], ["N", 0.1667, 0.8333, 0.5376], ["N", 0.0, 0.0, 0.5376], ["N", 0.1667, 0.3333, 0.5376], ["N", 0.3333, 0.6667, 0.5376], ["N", 0.3333, 0.1667, 0.5376], ["N", 0.5, 0.5, 0.5376], ["N", 0.6667, 0.8333, 0.5376], ["N", 0.5, 0.0, 0.5376], ["N", 0.6667, 0.3333, 0.5376], ["N", 0.8333, 0.6667, 0.5376], ["N", 0.8333, 0.1667, 0.5376], ["Ga", 0.0, 0.5, 0.4952], ["Ga", 0.1667, 0.8333, 0.4952], ["Ga", 0.0, 0.0, 0.4952], ["Ga", 0.1667, 0.3333, 0.4952], ["Ga", 0.3333, 0.6667, 0.4952], ["Ga", 0.3333, 0.1667, 0.4952], ["Ga", 0.5, 0.5, 0.4952], ["Ga", 0.6667, 0.8333, 0.4952], ["Ga", 0.5, 0.0, 0.4952], ["Ga", 0.6667, 0.3333, 0.4952], ["Ga", 0.8333, 0.6667, 0.4952], ["Ga", 0.8333, 0.1667, 0.4952], ["N", 0.1667, 0.6667, 0.4813], ["N", 0.3333, 1.0, 0.4813], ["N", 0.1667, 0.1667, 0.4813], ["N", 0.3333, 0.5, 0.4813], ["N", 0.5, 0.8333, 0.4813], ["N", 0.5, 0.3333, 0.4813], ["N", 0.6667, 0.6667, 0.4813], ["N", 0.8333, 1.0, 0.4813], ["N", 0.6667, 0.1667, 0.4813], ["N", 0.8333, 0.5, 0.4813], ["N", 0.0, 0.8333, 0.4813], ["N", 1.0, 0.3333, 0.4813], ["Ga", 0.1667, 0.6667, 0.4389], ["Ga", 0.3333, 1.0, 0.4389], ["Ga", 0.1667, 0.1667, 0.4389], ["Ga", 0.3333, 0.5, 0.4389], ["Ga", 0.5, 0.8333, 0.4389], ["Ga", 0.5, 0.3333, 0.4389], ["Ga", 0.6667, 0.6667, 0.4389], ["Ga", 0.8333, 1.0, 0.4389], ["Ga", 0.6667, 0.1667, 0.4389], ["Ga", 0.8333, 0.5, 0.4389], ["Ga", 0.0, 0.8333, 0.4389], ["Ga", 1.0, 0.3333, 0.4389], ["N", 0.0, 0.5, 0.4251], ["N", 0.1667, 0.8333, 0.4251], ["N", 0.0, 0.0, 0.4251], ["N", 0.1667, 0.3333, 0.4251], ["N", 0.3333, 0.6667, 0.4251], ["N", 0.3333, 0.1667, 0.4251], ["N", 0.5, 0.5, 0.4251], ["N", 0.6667, 0.8333, 0.4251], ["N", 0.5, 0.0, 0.4251], ["N", 0.6667, 0.3333, 0.4251], ["N", 0.8333, 0.6667, 0.4251], ["N", 0.8333, 0.1667, 0.4251], ["Ga", 0.0, 0.5, 0.3827], ["Ga", 0.1667, 0.8333, 0.3827], ["Ga", 0.0, 0.0, 0.3827], ["Ga", 0.1667, 0.3333, 0.3827], ["Ga", 0.3333, 0.6667, 0.3827], ["Ga", 0.3333, 0.1667, 0.3827], ["Ga", 0.5, 0.5, 0.3827], ["Ga", 0.6667, 0.8333, 0.3827], ["Ga", 0.5, 0.0, 0.3827], ["Ga", 0.6667, 0.3333, 0.3827], ["Ga", 0.8333, 0.6667, 0.3827], ["Ga", 0.8333, 0.1667, 0.3827], ["N", 0.1667, 0.6667, 0.3688], ["N", 0.3333, 1.0, 0.3688], ["N", 0.1667, 0.1667, 0.3688], ["N", 0.3333, 0.5, 0.3688], ["N", 0.5, 0.8333, 0.3688], ["N", 0.5, 0.3333, 0.3688], ["N", 0.6667, 0.6667, 0.3688], ["N", 0.8333, 1.0, 0.3688], ["N", 0.6667, 0.1667, 0.3688], ["N", 0.8333, 0.5, 0.3688], ["N", 0.0, 0.8333, 0.3688], ["N", 1.0, 0.3333, 0.3688], ["H", 0.3333, 1.0, 0.3467], ["H", 0.1667, 0.1667, 0.3467], ["H", 0.3333, 0.5, 0.3467], ["H", 0.5, 0.8333, 0.3467], ["H", 0.6667, 0.6667, 0.3467], ["H", 0.6667, 0.1667, 0.3467], ["H", 0.8333, 0.5, 0.3467], ["H", 0.0, 0.8333, 0.3467], ["H", 1.0, 0.3333, 0.3467], ["Ga", 0.9992, 0.4987, 0.999], ["Ga", 0.167, 0.8372, 0.9976], ["Ga", 0.0028, 0.0008, 0.0024], ["Ga", 0.1653, 0.3349, 0.0], ["Ga", 0.328, 0.6672, 0.0021], ["Ga", 0.3348, 0.1709, 0.9953], ["Ga", 0.4983, 0.5, 0.9997], ["Ga", 0.6564, 0.8295, 0.0018], ["Ga", 0.4966, 0.0009, 0.999], ["Ga", 0.6677, 0.3327, 0.9985], ["Ga", 0.8298, 0.6712, 0.0005], ["Ga", 0.8285, 0.1638, 0.0019], ["N", 0.1621, 0.6691, 0.0137], ["N", 0.3307, 0.0042, 0.0122], ["N", 0.1706, 0.1705, 0.0134], ["N", 0.3312, 0.4994, 0.0139], ["N", 0.4944, 0.8352, 0.015], ["N", 0.4999, 0.3337, 0.0122], ["N", 0.6618, 0.6653, 0.0147], ["N", 0.8297, 0.9954, 0.0142], ["N", 0.6637, 0.1662, 0.014], ["N", 0.8322, 0.5018, 0.0126], ["N", 0.0015, 0.834, 0.0142], ["N", 0.9974, 0.3324, 0.0141], ["Ga", 0.1656, 0.6675, 0.056], ["Ga", 0.3326, 0.0009, 0.055], ["Ga", 0.1689, 0.1679, 0.0558], ["Ga", 0.3333, 0.4997, 0.0563], ["Ga", 0.4993, 0.8342, 0.0567], ["Ga", 0.4996, 0.3327, 0.0551], ["Ga", 0.666, 0.666, 0.0566], ["Ga", 0.8329, 0.9992, 0.0566], ["Ga", 0.6657, 0.1666, 0.0562], ["Ga", 0.8331, 0.4998, 0.0555], ["Ga", 0.001, 0.833, 0.0563], ["Ga", 0.0002, 0.3338, 0.0563], ["N", 0.0, 0.5, 0.0701], ["N", 0.1667, 0.8333, 0.0701], ["N", 0.0, 0.0, 0.0701], ["N", 0.1667, 0.3333, 0.0701], ["N", 0.3333, 0.6667, 0.0701], ["N", 0.3333, 0.1667, 0.0701], ["N", 0.5, 0.5, 0.0701], ["N", 0.6667, 0.8333, 0.0701], ["N", 0.5, 0.0, 0.0701], ["N", 0.6667, 0.3333, 0.0701], ["N", 0.8333, 0.6667, 0.0701], ["N", 0.8333, 0.1667, 0.0701], ["Ga", 0.0, 0.5, 0.1125], ["Ga", 0.1667, 0.8333, 0.1125], ["Ga", 0.0, 0.0, 0.1125], ["Ga", 0.1667, 0.3333, 0.1125], ["Ga", 0.3333, 0.6667, 0.1125], ["Ga", 0.3333, 0.1667, 0.1125], ["Ga", 0.5, 0.5, 0.1125], ["Ga", 0.6667, 0.8333, 0.1125], ["Ga", 0.5, 0.0, 0.1125], ["Ga", 0.6667, 0.3333, 0.1125], ["Ga", 0.8333, 0.6667, 0.1125], ["Ga", 0.8333, 0.1667, 0.1125], ["N", 0.1667, 0.6667, 0.1264], ["N", 0.3333, 1.0, 0.1264], ["N", 0.1667, 0.1667, 0.1264], ["N", 0.3333, 0.5, 0.1264], ["N", 0.5, 0.8333, 0.1264], ["N", 0.5, 0.3333, 0.1264], ["N", 0.6667, 0.6667, 0.1264], ["N", 0.8333, 1.0, 0.1264], ["N", 0.6667, 0.1667, 0.1264], ["N", 0.8333, 0.5, 0.1264], ["N", 0.0, 0.8333, 0.1264], ["N", 1.0, 0.3333, 0.1264], ["Ga", 0.1667, 0.6667, 0.1687], ["Ga", 0.3333, 1.0, 0.1687], ["Ga", 0.1667, 0.1667, 0.1687], ["Ga", 0.3333, 0.5, 0.1687], ["Ga", 0.5, 0.8333, 0.1687], ["Ga", 0.5, 0.3333, 0.1687], ["Ga", 0.6667, 0.6667, 0.1687], ["Ga", 0.8333, 1.0, 0.1687], ["Ga", 0.6667, 0.1667, 0.1687], ["Ga", 0.8333, 0.5, 0.1687], ["Ga", 0.0, 0.8333, 0.1687], ["Ga", 1.0, 0.3333, 0.1687], ["N", 0.0, 0.5, 0.1826], ["N", 0.1667, 0.8333, 0.1826], ["N", 0.0, 0.0, 0.1826], ["N", 0.1667, 0.3333, 0.1826], ["N", 0.3333, 0.6667, 0.1826], ["N", 0.3333, 0.1667, 0.1826], ["N", 0.5, 0.5, 0.1826], ["N", 0.6667, 0.8333, 0.1826], ["N", 0.5, 0.0, 0.1826], ["N", 0.6667, 0.3333, 0.1826], ["N", 0.8333, 0.6667, 0.1826], ["N", 0.8333, 0.1667, 0.1826], ["Ga", 0.0, 0.5, 0.225], ["Ga", 0.1667, 0.8333, 0.225], ["Ga", 0.0, 0.0, 0.225], ["Ga", 0.1667, 0.3333, 0.225], ["Ga", 0.3333, 0.6667, 0.225], ["Ga", 0.3333, 0.1667, 0.225], ["Ga", 0.5, 0.5, 0.225], ["Ga", 0.6667, 0.8333, 0.225], ["Ga", 0.5, 0.0, 0.225], ["Ga", 0.6667, 0.3333, 0.225], ["Ga", 0.8333, 0.6667, 0.225], ["Ga", 0.8333, 0.1667, 0.225], ["N", 0.1667, 0.6667, 0.2389], ["N", 0.3333, 1.0, 0.2389], ["N", 0.1667, 0.1667, 0.2389], ["N", 0.3333, 0.5, 0.2389], ["N", 0.5, 0.8333, 0.2389], ["N", 0.5, 0.3333, 0.2389], ["N", 0.6667, 0.6667, 0.2389], ["N", 0.8333, 1.0, 0.2389], ["N", 0.6667, 0.1667, 0.2389], ["N", 0.8333, 0.5, 0.2389], ["N", 0.0, 0.8333, 0.2389], ["N", 1.0, 0.3333, 0.2389], ["H", 0.3333, 1.0, 0.261], ["H", 0.1667, 0.1667, 0.261], ["H", 0.3333, 0.5, 0.261], ["H", 0.5, 0.8333, 0.261], ["H", 0.6667, 0.6667, 0.261], ["H", 0.6667, 0.1667, 0.261], ["H", 0.8333, 0.5, 0.261], ["H", 0.0, 0.8333, 0.261], ["H", 1.0, 0.3333, 0.261], ["O", 0.7216, 0.7462, 0.7089], ["O", 0.8056, 0.9081, 0.7592], ["O", 0.4714, 0.5053, 0.7017], ["Al", 0.8462, 0.2436, 0.7856], ["O", 0.0201, 0.6897, 0.6898], ["Y", 0.405, 0.7673, 0.8132], ["O", 0.3282, 0.6569, 0.9623], ["O", 0.7143, 0.3696, 0.6456], ["O", 0.2746, 0.2387, 0.7212], ["O", 0.351, 0.8001, 0.86], ["Al", 0.3798, 0.0838, 0.6675], ["O", 0.9329, 0.6453, 0.8068], ["O", 0.3423, 0.1907, 0.9545], ["O", 0.8511, 0.0732, 0.8607], ["O", 0.3043, 0.964, 0.6959], ["Al", 0.0162, 0.8111, 0.6606], ["O", 0.2099, 0.568, 0.8243], ["O", 0.3039, 0.1644, 0.6474], ["O", 0.0125, 0.5046, 0.9592], ["O", 0.1251, 0.2617, 0.8357], ["O", 0.402, 0.4154, 0.8598], ["O", 0.9972, 0.9669, 0.8075], ["O", 0.8785, 0.6581, 0.6451], ["Al", 0.133, 0.0894, 0.7357], ["O", 0.8308, 0.1443, 0.9618], ["O", 0.9606, 0.8326, 0.9073], ["O", 0.701, 0.8531, 0.6477], ["Y", 0.5319, 0.7684, 0.8795], ["Al", 0.5963, 0.4026, 0.666], ["Y", 0.1211, 0.6564, 0.8574], ["Al", 0.8026, 0.6903, 0.892], ["Y", 0.8795, 0.0191, 0.6769], ["O", 0.4926, 0.0364, 0.6486], ["Y", 0.7863, 0.5067, 0.774], ["O", 0.5691, 0.9413, 0.9061], ["Al", 0.7722, 0.3873, 0.887], ["O", 0.1885, 0.1271, 0.8805], ["O", 0.8601, 0.4876, 0.8562], ["Y", 0.0123, 0.3401, 0.7347], ["Y", 0.1642, 0.4897, 0.9279], ["O", 0.3443, 0.4219, 0.7982], ["Y", 0.1081, 0.8573, 0.7965], ["O", 0.9399, 0.0947, 0.9154], ["O", 0.4209, 0.7643, 0.7065], ["Y", 0.6377, 0.9564, 0.7429], ["Y", 0.177, 0.0288, 0.9256], ["Al", 0.9911, 0.1662, 0.9501], ["Al", 0.3155, 0.9544, 0.7344], ["Al", 0.0229, 0.6678, 0.7291], ["O", 0.9979, 0.9534, 0.648], ["Y", 0.5397, 0.7107, 0.6765], ["O", 0.947, 0.5021, 0.743], ["O", 0.6397, 0.4898, 0.8167], ["O", 0.6958, 0.0064, 0.6975], ["Al", 0.2257, 0.2963, 0.8673], ["O", 0.6646, 0.3186, 0.9585], ["O", 0.6075, 0.4954, 0.7496], ["Al", 0.4539, 0.3873, 0.8254], ["O", 0.019, 0.5057, 0.6469], ["O", 0.2109, 0.7567, 0.735], ["O", 0.3263, 0.906, 0.8007], ["Al", 0.8631, 0.8364, 0.7332], ["O", 0.728, 0.301, 0.7903], ["O", 0.0128, 0.0245, 0.962], ["Al", 0.9269, 0.0374, 0.7836], ["O", 0.4935, 0.5096, 0.9587], ["O", 0.494, 0.9993, 0.9596], ["O", 0.7805, 0.5335, 0.9073], ["Al", 0.9423, 0.2058, 0.8871], ["Al", 0.0051, 0.3418, 0.6634], ["Al", 0.1706, 0.3987, 0.8113], ["O", 0.5102, 0.2408, 0.6839], ["O", 0.8553, 0.2939, 0.8993], ["Y", 0.2847, 0.3211, 0.678], ["O", 0.364, 0.6854, 0.648], ["Y", 0.0025, 0.968, 0.855], ["O", 0.1231, 0.3428, 0.8904], ["O", 0.8278, 0.7266, 0.8554], ["O", 0.2439, 0.5048, 0.7362], ["Y", 0.6669, 0.14, 0.9305], ["O", 0.3164, 0.9816, 0.9037], ["O", 0.997, 0.9685, 0.7114], ["O", 0.5788, 0.0623, 0.8324], ["O", 0.8102, 0.0831, 0.8019], ["O", 0.5992, 0.2615, 0.8976], ["O", 0.0282, 0.3548, 0.7862], ["Y", 0.8119, 0.8706, 0.9381], ["O", 0.8071, 0.178, 0.7492], ["Y", 0.6835, 0.1809, 0.6798], ["O", 0.1384, 0.3215, 0.9594], ["Y", 0.5071, 0.1276, 0.7945], ["O", 0.1263, 0.6454, 0.9052], ["Al", 0.8028, 0.5829, 0.8346], ["O", 0.1614, 0.3612, 0.645], ["O", 0.4089, 0.2069, 0.8219], ["Al", 0.4768, 0.6516, 0.947], ["Y", 0.2547, 0.7537, 0.6772], ["O", 0.5071, 0.4772, 0.6478], ["O", 0.0473, 0.2507, 0.6916], ["O", 0.1789, 0.8496, 0.6451], ["O", 0.2008, 0.9931, 0.7531], ["Al", 0.7129, 0.0187, 0.8351], ["Al", 0.8803, 0.517, 0.6692], ["O", 0.9243, 0.7295, 0.7468], ["Y", 0.3703, 0.0184, 0.8587], ["O", 0.8903, 0.372, 0.6887], ["Al", 0.3301, 0.6864, 0.7393], ["O", 0.1396, 0.8704, 0.8454], ["O", 0.8358, 0.7067, 0.9615], ["Y", 0.3535, 0.8406, 0.9287], ["O", 0.6091, 0.8345, 0.8347], ["O", 0.1661, 0.843, 0.9565], ["O", 0.3892, 0.6324, 0.9135], ["O", 0.6204, 0.8024, 0.9619], ["O", 0.856, 0.1838, 0.6475], ["O", 0.0572, 0.1559, 0.7591], ["Al", 0.6438, 0.5632, 0.715], ["O", 0.6739, 0.7216, 0.9053], ["Y", 0.9754, 0.6547, 0.9374], ["Y", 0.5362, 0.3621, 0.9322], ["Y", 0.3765, 0.4185, 0.7514], ["O", 0.486, 0.0357, 0.7472], ["O", 0.4561, 0.7568, 0.766], ["O", 0.7296, 0.5082, 0.6908]]}, "structure_after_r2scan": {"lattice_angstrom": [[9.567, 5.524, 0.0], [-9.567, 5.524, 0.0], [0.0, 0.0, 46.173]], "sites_fractional": [["Ga", 0.008, 0.5047, 0.6068], ["Ga", 0.1735, 0.8358, 0.6054], ["Ga", 0.0048, 0.9956, 0.6084], ["Ga", 0.1695, 0.3384, 0.6064], ["Ga", 0.3423, 0.6692, 0.6088], ["Ga", 0.3317, 0.1674, 0.6076], ["Ga", 0.5048, 0.4975, 0.6079], ["Ga", 0.6754, 0.8378, 0.6089], ["Ga", 0.5023, 0.0042, 0.6092], ["Ga", 0.6775, 0.3369, 0.6059], ["Ga", 0.8394, 0.6653, 0.6066], ["Ga", 0.8396, 0.1684, 0.607], ["N", 0.176, 0.6693, 0.5937], ["N", 0.3381, 0.0045, 0.5934], ["N", 0.1663, 0.1675, 0.5941], ["N", 0.3412, 0.5028, 0.5939], ["N", 0.5074, 0.8394, 0.595], ["N", 0.5044, 0.3308, 0.5941], ["N", 0.6712, 0.6669, 0.5948], ["N", 0.8416, 0.0025, 0.5942], ["N", 0.6713, 0.1665, 0.5942], ["N", 0.8411, 0.502, 0.5922], ["N", 0.0046, 0.8328, 0.5927], ["N", 0.0024, 0.3361, 0.5928], ["Ga", 0.1681, 0.6667, 0.5514], ["Ga", 0.3346, 0.0011, 0.5513], ["Ga", 0.1661, 0.1664, 0.5516], ["Ga", 0.3346, 0.501, 0.5516], ["Ga", 0.5011, 0.8345, 0.5523], ["Ga", 0.5003, 0.3329, 0.5516], ["Ga", 0.6671, 0.6669, 0.552], ["Ga", 0.8346, 0.0002, 0.5518], ["Ga", 0.6669, 0.166, 0.5516], ["Ga", 0.8346, 0.5006, 0.5507], ["Ga", 0.0003, 0.8335, 0.5509], ["Ga", 1.0, 0.3336, 0.551], ["N", 0.0, 0.5, 0.5376], ["N", 0.1667, 0.8333, 0.5376], ["N", 0.0, 0.0, 0.5376], ["N", 0.1667, 0.3333, 0.5376], ["N", 0.3333, 0.6667, 0.5376], ["N", 0.3333, 0.1667, 0.5376], ["N", 0.5, 0.5, 0.5376], ["N", 0.6667, 0.8333, 0.5376], ["N", 0.5, 0.0, 0.5376], ["N", 0.6667, 0.3333, 0.5376], ["N", 0.8333, 0.6667, 0.5376], ["N", 0.8333, 0.1667, 0.5376], ["Ga", 0.0, 0.5, 0.4952], ["Ga", 0.1667, 0.8333, 0.4952], ["Ga", 0.0, 0.0, 0.4952], ["Ga", 0.1667, 0.3333, 0.4952], ["Ga", 0.3333, 0.6667, 0.4952], ["Ga", 0.3333, 0.1667, 0.4952], ["Ga", 0.5, 0.5, 0.4952], ["Ga", 0.6667, 0.8333, 0.4952], ["Ga", 0.5, 0.0, 0.4952], ["Ga", 0.6667, 0.3333, 0.4952], ["Ga", 0.8333, 0.6667, 0.4952], ["Ga", 0.8333, 0.1667, 0.4952], ["N", 0.1667, 0.6667, 0.4813], ["N", 0.3333, 1.0, 0.4813], ["N", 0.1667, 0.1667, 0.4813], ["N", 0.3333, 0.5, 0.4813], ["N", 0.5, 0.8333, 0.4813], ["N", 0.5, 0.3333, 0.4813], ["N", 0.6667, 0.6667, 0.4813], ["N", 0.8333, 1.0, 0.4813], ["N", 0.6667, 0.1667, 0.4813], ["N", 0.8333, 0.5, 0.4813], ["N", 0.0, 0.8333, 0.4813], ["N", 1.0, 0.3333, 0.4813], ["Ga", 0.1667, 0.6667, 0.4389], ["Ga", 0.3333, 1.0, 0.4389], ["Ga", 0.1667, 0.1667, 0.4389], ["Ga", 0.3333, 0.5, 0.4389], ["Ga", 0.5, 0.8333, 0.4389], ["Ga", 0.5, 0.3333, 0.4389], ["Ga", 0.6667, 0.6667, 0.4389], ["Ga", 0.8333, 1.0, 0.4389], ["Ga", 0.6667, 0.1667, 0.4389], ["Ga", 0.8333, 0.5, 0.4389], ["Ga", 0.0, 0.8333, 0.4389], ["Ga", 1.0, 0.3333, 0.4389], ["N", 0.0, 0.5, 0.4251], ["N", 0.1667, 0.8333, 0.4251], ["N", 0.0, 0.0, 0.4251], ["N", 0.1667, 0.3333, 0.4251], ["N", 0.3333, 0.6667, 0.4251], ["N", 0.3333, 0.1667, 0.4251], ["N", 0.5, 0.5, 0.4251], ["N", 0.6667, 0.8333, 0.4251], ["N", 0.5, 0.0, 0.4251], ["N", 0.6667, 0.3333, 0.4251], ["N", 0.8333, 0.6667, 0.4251], ["N", 0.8333, 0.1667, 0.4251], ["Ga", 0.0, 0.5, 0.3827], ["Ga", 0.1667, 0.8333, 0.3827], ["Ga", 0.0, 0.0, 0.3827], ["Ga", 0.1667, 0.3333, 0.3827], ["Ga", 0.3333, 0.6667, 0.3827], ["Ga", 0.3333, 0.1667, 0.3827], ["Ga", 0.5, 0.5, 0.3827], ["Ga", 0.6667, 0.8333, 0.3827], ["Ga", 0.5, 0.0, 0.3827], ["Ga", 0.6667, 0.3333, 0.3827], ["Ga", 0.8333, 0.6667, 0.3827], ["Ga", 0.8333, 0.1667, 0.3827], ["N", 0.1667, 0.6667, 0.3688], ["N", 0.3333, 1.0, 0.3688], ["N", 0.1667, 0.1667, 0.3688], ["N", 0.3333, 0.5, 0.3688], ["N", 0.5, 0.8333, 0.3688], ["N", 0.5, 0.3333, 0.3688], ["N", 0.6667, 0.6667, 0.3688], ["N", 0.8333, 1.0, 0.3688], ["N", 0.6667, 0.1667, 0.3688], ["N", 0.8333, 0.5, 0.3688], ["N", 0.0, 0.8333, 0.3688], ["N", 1.0, 0.3333, 0.3688], ["H", 0.3333, 1.0, 0.3467], ["H", 0.1667, 0.1667, 0.3467], ["H", 0.3333, 0.5, 0.3467], ["H", 0.5, 0.8333, 0.3467], ["H", 0.6667, 0.6667, 0.3467], ["H", 0.6667, 0.1667, 0.3467], ["H", 0.8333, 0.5, 0.3467], ["H", 0.0, 0.8333, 0.3467], ["H", 1.0, 0.3333, 0.3467], ["Ga", 0.9983, 0.4988, 0.9992], ["Ga", 0.1658, 0.8368, 0.9978], ["Ga", 0.0012, 0.0003, 0.0024], ["Ga", 0.1639, 0.3344, 0.0], ["Ga", 0.3271, 0.667, 0.002], ["Ga", 0.3329, 0.17, 0.9958], ["Ga", 0.4969, 0.4996, 1.0], ["Ga", 0.6551, 0.8286, 0.002], ["Ga", 0.4952, 0.0002, 0.9992], ["Ga", 0.666, 0.3322, 0.9988], ["Ga", 0.8289, 0.6711, 0.0006], ["Ga", 0.8272, 0.1636, 0.0021], ["N", 0.1616, 0.6691, 0.0138], ["N", 0.3296, 0.0038, 0.0125], ["N", 0.1689, 0.1701, 0.0135], ["N", 0.3299, 0.4989, 0.014], ["N", 0.4934, 0.8346, 0.0151], ["N", 0.4983, 0.3333, 0.0125], ["N", 0.6607, 0.6647, 0.0149], ["N", 0.8284, 0.9948, 0.0143], ["N", 0.6625, 0.1657, 0.0142], ["N", 0.8313, 0.5016, 0.0127], ["N", 0.0007, 0.8342, 0.0143], ["N", 0.9964, 0.3323, 0.0142], ["Ga", 0.1656, 0.6675, 0.0559], ["Ga", 0.3324, 0.0008, 0.055], ["Ga", 0.1686, 0.1679, 0.0558], ["Ga", 0.3331, 0.4996, 0.0562], ["Ga", 0.4991, 0.8342, 0.0567], ["Ga", 0.4994, 0.3327, 0.0552], ["Ga", 0.6659, 0.666, 0.0566], ["Ga", 0.8327, 0.999, 0.0565], ["Ga", 0.6655, 0.1665, 0.0562], ["Ga", 0.8331, 0.4999, 0.0554], ["Ga", 0.0009, 0.8331, 0.0562], ["Ga", 0.0001, 0.3338, 0.0562], ["N", 0.0, 0.5, 0.0701], ["N", 0.1667, 0.8333, 0.0701], ["N", 0.0, 0.0, 0.0701], ["N", 0.1667, 0.3333, 0.0701], ["N", 0.3333, 0.6667, 0.0701], ["N", 0.3333, 0.1667, 0.0701], ["N", 0.5, 0.5, 0.0701], ["N", 0.6667, 0.8333, 0.0701], ["N", 0.5, 0.0, 0.0701], ["N", 0.6667, 0.3333, 0.0701], ["N", 0.8333, 0.6667, 0.0701], ["N", 0.8333, 0.1667, 0.0701], ["Ga", 0.0, 0.5, 0.1125], ["Ga", 0.1667, 0.8333, 0.1125], ["Ga", 0.0, 0.0, 0.1125], ["Ga", 0.1667, 0.3333, 0.1125], ["Ga", 0.3333, 0.6667, 0.1125], ["Ga", 0.3333, 0.1667, 0.1125], ["Ga", 0.5, 0.5, 0.1125], ["Ga", 0.6667, 0.8333, 0.1125], ["Ga", 0.5, 0.0, 0.1125], ["Ga", 0.6667, 0.3333, 0.1125], ["Ga", 0.8333, 0.6667, 0.1125], ["Ga", 0.8333, 0.1667, 0.1125], ["N", 0.1667, 0.6667, 0.1264], ["N", 0.3333, 1.0, 0.1264], ["N", 0.1667, 0.1667, 0.1264], ["N", 0.3333, 0.5, 0.1264], ["N", 0.5, 0.8333, 0.1264], ["N", 0.5, 0.3333, 0.1264], ["N", 0.6667, 0.6667, 0.1264], ["N", 0.8333, 1.0, 0.1264], ["N", 0.6667, 0.1667, 0.1264], ["N", 0.8333, 0.5, 0.1264], ["N", 0.0, 0.8333, 0.1264], ["N", 1.0, 0.3333, 0.1264], ["Ga", 0.1667, 0.6667, 0.1687], ["Ga", 0.3333, 1.0, 0.1687], ["Ga", 0.1667, 0.1667, 0.1687], ["Ga", 0.3333, 0.5, 0.1687], ["Ga", 0.5, 0.8333, 0.1687], ["Ga", 0.5, 0.3333, 0.1687], ["Ga", 0.6667, 0.6667, 0.1687], ["Ga", 0.8333, 1.0, 0.1687], ["Ga", 0.6667, 0.1667, 0.1687], ["Ga", 0.8333, 0.5, 0.1687], ["Ga", 0.0, 0.8333, 0.1687], ["Ga", 1.0, 0.3333, 0.1687], ["N", 0.0, 0.5, 0.1826], ["N", 0.1667, 0.8333, 0.1826], ["N", 0.0, 0.0, 0.1826], ["N", 0.1667, 0.3333, 0.1826], ["N", 0.3333, 0.6667, 0.1826], ["N", 0.3333, 0.1667, 0.1826], ["N", 0.5, 0.5, 0.1826], ["N", 0.6667, 0.8333, 0.1826], ["N", 0.5, 0.0, 0.1826], ["N", 0.6667, 0.3333, 0.1826], ["N", 0.8333, 0.6667, 0.1826], ["N", 0.8333, 0.1667, 0.1826], ["Ga", 0.0, 0.5, 0.225], ["Ga", 0.1667, 0.8333, 0.225], ["Ga", 0.0, 0.0, 0.225], ["Ga", 0.1667, 0.3333, 0.225], ["Ga", 0.3333, 0.6667, 0.225], ["Ga", 0.3333, 0.1667, 0.225], ["Ga", 0.5, 0.5, 0.225], ["Ga", 0.6667, 0.8333, 0.225], ["Ga", 0.5, 0.0, 0.225], ["Ga", 0.6667, 0.3333, 0.225], ["Ga", 0.8333, 0.6667, 0.225], ["Ga", 0.8333, 0.1667, 0.225], ["N", 0.1667, 0.6667, 0.2389], ["N", 0.3333, 1.0, 0.2389], ["N", 0.1667, 0.1667, 0.2389], ["N", 0.3333, 0.5, 0.2389], ["N", 0.5, 0.8333, 0.2389], ["N", 0.5, 0.3333, 0.2389], ["N", 0.6667, 0.6667, 0.2389], ["N", 0.8333, 1.0, 0.2389], ["N", 0.6667, 0.1667, 0.2389], ["N", 0.8333, 0.5, 0.2389], ["N", 0.0, 0.8333, 0.2389], ["N", 1.0, 0.3333, 0.2389], ["H", 0.3333, 1.0, 0.261], ["H", 0.1667, 0.1667, 0.261], ["H", 0.3333, 0.5, 0.261], ["H", 0.5, 0.8333, 0.261], ["H", 0.6667, 0.6667, 0.261], ["H", 0.6667, 0.1667, 0.261], ["H", 0.8333, 0.5, 0.261], ["H", 0.0, 0.8333, 0.261], ["H", 1.0, 0.3333, 0.261], ["O", 0.718, 0.7419, 0.7097], ["O", 0.8022, 0.9047, 0.7596], ["O", 0.469, 0.5019, 0.7022], ["Al", 0.8419, 0.2399, 0.7857], ["O", 0.0186, 0.6884, 0.6904], ["Y", 0.4014, 0.7641, 0.8136], ["O", 0.327, 0.6556, 0.9623], ["O", 0.7133, 0.3685, 0.6459], ["O", 0.2717, 0.2361, 0.7215], ["O", 0.347, 0.7965, 0.8606], ["Al", 0.3796, 0.0819, 0.6679], ["O", 0.9279, 0.642, 0.8073], ["O", 0.339, 0.1879, 0.9551], ["O", 0.8456, 0.0692, 0.8611], ["O", 0.3031, 0.9625, 0.6963], ["Al", 0.0166, 0.8106, 0.661], ["O", 0.2072, 0.5648, 0.8245], ["O", 0.305, 0.1635, 0.6478], ["O", 0.0117, 0.5061, 0.9595], ["O", 0.1192, 0.2598, 0.8361], ["O", 0.3969, 0.4104, 0.8598], ["O", 0.9923, 0.9626, 0.8082], ["O", 0.8787, 0.6579, 0.6456], ["Al", 0.1306, 0.0866, 0.736], ["O", 0.8277, 0.1435, 0.9622], ["O", 0.9557, 0.8294, 0.9073], ["O", 0.7002, 0.8511, 0.648], ["Y", 0.5291, 0.7657, 0.8796], ["Al", 0.5939, 0.3992, 0.6663], ["Y", 0.1175, 0.654, 0.8575], ["Al", 0.7976, 0.6859, 0.8922], ["Y", 0.8785, 0.0182, 0.6772], ["O", 0.4925, 0.0352, 0.6489], ["Y", 0.7837, 0.5025, 0.7742], ["O", 0.5674, 0.937, 0.907], ["Al", 0.7684, 0.3851, 0.8875], ["O", 0.1824, 0.1242, 0.8809], ["O", 0.8555, 0.4855, 0.8568], ["Y", 0.0088, 0.3382, 0.7351], ["Y", 0.1613, 0.4887, 0.9278], ["O", 0.3397, 0.4165, 0.7984], ["Y", 0.1034, 0.8538, 0.7968], ["O", 0.9339, 0.0926, 0.9155], ["O", 0.42, 0.7613, 0.707], ["Y", 0.6345, 0.9527, 0.743], ["Y", 0.1746, 0.0266, 0.9256], ["Al", 0.9873, 0.1647, 0.95], ["Al", 0.3133, 0.9522, 0.7347], ["Al", 0.0213, 0.6663, 0.7295], ["O", 0.9983, 0.953, 0.6485], ["Y", 0.5387, 0.7084, 0.6769], ["O", 0.9465, 0.501, 0.7435], ["O", 0.6345, 0.4857, 0.8171], ["O", 0.6946, 0.0046, 0.6977], ["Al", 0.2205, 0.2928, 0.8673], ["O", 0.6596, 0.3159, 0.9591], ["O", 0.6043, 0.4902, 0.7499], ["Al", 0.449, 0.3823, 0.8255], ["O", 0.0174, 0.5035, 0.6472], ["O", 0.2094, 0.7549, 0.7354], ["O", 0.3221, 0.9032, 0.8017], ["Al", 0.8603, 0.833, 0.7337], ["O", 0.7237, 0.297, 0.7906], ["O", 0.0091, 0.0233, 0.9621], ["Al", 0.9233, 0.0335, 0.7841], ["O", 0.4904, 0.5071, 0.9591], ["O", 0.491, 0.9965, 0.9599], ["O", 0.777, 0.5304, 0.908], ["Al", 0.9378, 0.2035, 0.8871], ["Al", 0.0029, 0.3397, 0.6637], ["Al", 0.1665, 0.3952, 0.8113], ["O", 0.5098, 0.2383, 0.6846], ["O", 0.8525, 0.2928, 0.8997], ["Y", 0.282, 0.3184, 0.6784], ["O", 0.3623, 0.683, 0.6486], ["Y", 0.9976, 0.9628, 0.8555], ["O", 0.119, 0.3391, 0.8909], ["O", 0.8219, 0.7226, 0.8557], ["O", 0.241, 0.5027, 0.7368], ["Y", 0.6626, 0.1372, 0.9307], ["O", 0.3164, 0.9826, 0.9039], ["O", 0.9941, 0.9651, 0.7119], ["O", 0.5748, 0.0581, 0.8329], ["O", 0.8064, 0.0798, 0.8021], ["O", 0.596, 0.2595, 0.8983], ["O", 0.0235, 0.3515, 0.7865], ["Y", 0.8086, 0.8691, 0.9378], ["O", 0.8035, 0.1746, 0.7494], ["Y", 0.6831, 0.1793, 0.6802], ["O", 0.1345, 0.32, 0.9595], ["Y", 0.5036, 0.1235, 0.7949], ["O", 0.1241, 0.6452, 0.9054], ["Al", 0.7976, 0.5793, 0.8348], ["O", 0.1586, 0.3576, 0.6454], ["O", 0.4058, 0.2026, 0.8226], ["Al", 0.475, 0.6495, 0.9468], ["Y", 0.254, 0.7518, 0.6778], ["O", 0.5055, 0.4745, 0.6481], ["O", 0.0443, 0.2492, 0.6922], ["O", 0.1786, 0.8476, 0.6456], ["O", 0.1994, 0.9913, 0.7536], ["Al", 0.7093, 0.0151, 0.8352], ["Al", 0.8788, 0.516, 0.6694], ["O", 0.9242, 0.7287, 0.7476], ["Y", 0.3654, 0.0141, 0.8584], ["O", 0.8892, 0.3713, 0.6891], ["Al", 0.3283, 0.6842, 0.7396], ["O", 0.1342, 0.866, 0.8459], ["O", 0.8356, 0.7075, 0.9618], ["Y", 0.3509, 0.8389, 0.9284], ["O", 0.6055, 0.8313, 0.8351], ["O", 0.1642, 0.8422, 0.9568], ["O", 0.3861, 0.6293, 0.9135], ["O", 0.6184, 0.7995, 0.9622], ["O", 0.8544, 0.1822, 0.6477], ["O", 0.0545, 0.1511, 0.7598], ["Al", 0.6409, 0.559, 0.7154], ["O", 0.669, 0.7167, 0.9059], ["Y", 0.9739, 0.6548, 0.9373], ["Y", 0.5314, 0.3582, 0.9326], ["Y", 0.3743, 0.417, 0.7515], ["O", 0.4831, 0.0314, 0.7478], ["O", 0.4537, 0.7554, 0.7664], ["O", 0.7271, 0.5054, 0.691]]}, "definitions": "The barrier for holes is the channel's valence edge less the insulator's, and that for electrons is the insulator's conduction edge less the channel's. By our own rule, the glass's valence edge passes over one filled level for every 20 anions, which in oxides usually puts it 0.2 to 0.7 eV under the highest, and with nitrogen can put it further. Its conduction edge passes over up to as many empty levels that are spread over fewer than ten atoms.", "run_times": ["r²SCAN and HSE06 on the channel's crystal (4 atoms): 11 s on 16 vCPUs (Intel Xeon).", "melt, quench and vibrations of the glass with PET-MAD, 6 runs (110 atoms): 1,494 to 2,301 s each on 4 vCPUs (AMD EPYC).", "r²SCAN relaxation of the glass in the DFT code, 6 runs (110 atoms): 90 to 662 s each on 16 vCPUs (AMD EPYC, Intel Xeon).", "levels of the glass in the DFT code, once with HSE06 and twice with dielectric-dependent PBE0, 6 runs (110 atoms): 173 to 328 s each on 16 vCPUs (AMD EPYC, Intel Xeon).", "melt and quench of the insulator on the channel with PET-MAD, 10 runs (292 atoms): 1,172 to 1,667 s each on 16 vCPUs (AMD EPYC).", "r²SCAN relaxation of the stack in the DFT code, 10 runs (382 atoms): 294 to 657 s each on 16 vCPUs (AMD EPYC, Intel Xeon)."]}